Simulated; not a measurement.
{"material": "amorphous Sr₀.₉Si₀.₁O₁.₁ on 4H-SiC", "family": "amorphous insulators on GaN and silicon carbide", "design": {"channel": "4H-SiC", "host": "Sr", "guest": "Si", "share": 0.1, "nitrogen": 0}, "what": "one periodic stack of amorphous Sr₀.₉Si₀.₁O₁.₁ and 4H-SiC(0001), with two interfaces", "formula": "Sr41C120H24O63Si125", "method": "Quenched from the melt with the learned potential PET-MAD, and partly relaxed in r²SCAN with the channel's inner planes held. The barriers use this stack's line-up, HSE06 edges for the channel, and dielectric-dependent PBE0 edges for the vibrating glass. The channel is two mirrored halves, whose backs are capped with hydrogen and face each other across a gap.", "check_against_measurements": {"summary": "Barriers for holes were compared with 18 photoemission values from three groups, mostly of simple oxides on GaN. A change of insulator within one group's values was 0.63 eV off, against 1.03 eV for predicting no change, but among the metal oxides alone it was hardly better than predicting no change. Barriers for electrons failed the same check (1.6 eV off, no better than no change), and oxynitrides, the interface's own dipole and the other properties are unchecked.", "properties": {"barrier for holes": {"bar": "missed, with an error in a change of 0.63 eV, where 0.5 was allowed and predicting no change gives 1.03", "least_change_taken_as_resolved": "0.65 eV"}}, "failed": {"barrier for electrons": "an error in a change of 1.63 eV, against a bar of 0.50 and 1.60 for predicting no change"}}, "caveats": ["The hybrid's gaps of these glasses can miss those of real films by about 2 eV either way. Silica's is 9.9 eV against a measured 8.9 (Afanas'ev and Stesmans, 2000), and MgO's barriers on GaN are 2.3 eV for holes and 0.1 for electrons, against a measured 1.2 and 2.8 (Supardan and colleagues, 2019)."], "caution": "Some of these results are doubtful; see the notes after them.", "quench_ps": 13.8, "barriers_ev": {"electrons": 0.414, "holes": 1.167}, "r2scan_gap_at_one_k_point_ev": 0.051, "largest_force_left_ev_angstrom": 0.239, "structure_from_learned_potential": {"lattice_angstrom": [[9.228, 5.328, 0.0], [-9.228, 5.328, 0.0], [0.0, 0.0, 50.616]], "sites_fractional": [["Si", 0.9992, 0.5045, 0.5399], ["Si", 0.1703, 0.8349, 0.54], ["Si", 0.0024, 0.0026, 0.5336], ["Si", 0.168, 0.331, 0.5428], ["Si", 0.3297, 0.6641, 0.5436], ["Si", 0.3325, 0.1612, 0.5428], ["Si", 0.5026, 0.5051, 0.5447], ["Si", 0.6753, 0.8383, 0.5437], ["Si", 0.5044, 0.0003, 0.5439], ["Si", 0.6637, 0.3365, 0.5442], ["Si", 0.8334, 0.6675, 0.5409], ["Si", 0.8346, 0.1757, 0.5421], ["C", 0.1674, 0.6684, 0.5284], ["C", 0.3366, 0.9988, 0.5293], ["C", 0.1703, 0.1682, 0.5283], ["C", 0.3337, 0.4996, 0.5305], ["C", 0.5029, 0.832, 0.531], ["C", 0.4972, 0.3344, 0.5307], ["C", 0.6693, 0.6697, 0.5301], ["C", 0.8357, 0.006, 0.529], ["C", 0.6662, 0.1698, 0.5299], ["C", 0.8312, 0.5011, 0.5288], ["C", 0.0012, 0.8336, 0.5284], ["C", 0.0038, 0.3384, 0.5295], ["Si", 0.1676, 0.6669, 0.4914], ["Si", 0.335, 0.0, 0.4919], ["Si", 0.1684, 0.1682, 0.4909], ["Si", 0.3337, 0.5001, 0.4927], ["Si", 0.5004, 0.8327, 0.4929], ["Si", 0.4996, 0.3336, 0.4929], ["Si", 0.666, 0.6664, 0.4923], ["Si", 0.8324, 0.0009, 0.4911], ["Si", 0.666, 0.1675, 0.4925], ["Si", 0.8318, 0.4993, 0.4917], ["Si", 0.0, 0.8326, 0.4906], ["Si", 0.0008, 0.3347, 0.4919], ["C", 0.1667, 0.5, 0.4793], ["C", 0.3333, 0.8333, 0.4793], ["C", 0.1667, 1.0, 0.4793], ["C", 0.3333, 0.3333, 0.4793], ["C", 0.5, 0.6667, 0.4793], ["C", 0.5, 0.1667, 0.4793], ["C", 0.6667, 0.5, 0.4793], ["C", 0.8333, 0.8333, 0.4793], ["C", 0.6667, 1.0, 0.4793], ["C", 0.8333, 0.3333, 0.4793], ["C", 0.0, 0.6667, 0.4793], ["C", 0.0, 0.1667, 0.4793], ["Si", 0.1667, 0.5, 0.4419], ["Si", 0.3333, 0.8333, 0.4419], ["Si", 0.1667, 1.0, 0.4419], ["Si", 0.3333, 0.3333, 0.4419], ["Si", 0.5, 0.6667, 0.4419], ["Si", 0.5, 0.1667, 0.4419], ["Si", 0.6667, 0.5, 0.4419], ["Si", 0.8333, 0.8333, 0.4419], ["Si", 0.6667, 1.0, 0.4419], ["Si", 0.8333, 0.3333, 0.4419], ["Si", 0.0, 0.6667, 0.4419], ["Si", 0.0, 0.1667, 0.4419], ["C", 0.1667, 0.6667, 0.4295], ["C", 0.3333, 0.0, 0.4295], ["C", 0.1667, 0.1667, 0.4295], ["C", 0.3333, 0.5, 0.4295], ["C", 0.5, 0.8333, 0.4295], ["C", 0.5, 0.3333, 0.4295], ["C", 0.6667, 0.6667, 0.4295], ["C", 0.8333, 0.0, 0.4295], ["C", 0.6667, 0.1667, 0.4295], ["C", 0.8333, 0.5, 0.4295], ["C", 0.0, 0.8333, 0.4295], ["C", 0.0, 0.3333, 0.4295], ["Si", 0.1667, 0.6667, 0.3922], ["Si", 0.3333, 0.0, 0.3922], ["Si", 0.1667, 0.1667, 0.3922], ["Si", 0.3333, 0.5, 0.3922], ["Si", 0.5, 0.8333, 0.3922], ["Si", 0.5, 0.3333, 0.3922], ["Si", 0.6667, 0.6667, 0.3922], ["Si", 0.8333, 0.0, 0.3922], ["Si", 0.6667, 0.1667, 0.3922], ["Si", 0.8333, 0.5, 0.3922], ["Si", 0.0, 0.8333, 0.3922], ["Si", 0.0, 0.3333, 0.3922], ["C", 1.0, 0.5, 0.3799], ["C", 0.1667, 0.8333, 0.3799], ["C", 0.0, 0.0, 0.3799], ["C", 0.1667, 0.3333, 0.3799], ["C", 0.3333, 0.6667, 0.3799], ["C", 0.3333, 0.1667, 0.3799], ["C", 0.5, 0.5, 0.3799], ["C", 0.6667, 0.8333, 0.3799], ["C", 0.5, 1.0, 0.3799], ["C", 0.6667, 0.3333, 0.3799], ["C", 0.8333, 0.6667, 0.3799], ["C", 0.8333, 0.1667, 0.3799], ["Si", 1.0, 0.5, 0.3424], ["Si", 0.1667, 0.8333, 0.3424], ["Si", 0.0, 0.0, 0.3424], ["Si", 0.1667, 0.3333, 0.3424], ["Si", 0.3333, 0.6667, 0.3424], ["Si", 0.3333, 0.1667, 0.3424], ["Si", 0.5, 0.5, 0.3424], ["Si", 0.6667, 0.8333, 0.3424], ["Si", 0.5, 1.0, 0.3424], ["Si", 0.6667, 0.3333, 0.3424], ["Si", 0.8333, 0.6667, 0.3424], ["Si", 0.8333, 0.1667, 0.3424], ["C", 0.1667, 0.6667, 0.33], ["C", 0.3333, 0.0, 0.33], ["C", 0.1667, 0.1667, 0.33], ["C", 0.3333, 0.5, 0.33], ["C", 0.5, 0.8333, 0.33], ["C", 0.5, 0.3333, 0.33], ["C", 0.6667, 0.6667, 0.33], ["C", 0.8333, 0.0, 0.33], ["C", 0.6667, 0.1667, 0.33], ["C", 0.8333, 0.5, 0.33], ["C", 0.0, 0.8333, 0.33], ["C", 0.0, 0.3333, 0.33], ["H", 0.1667, 0.6667, 0.3088], ["H", 0.3333, 0.0, 0.3088], ["H", 0.1667, 0.1667, 0.3088], ["H", 0.3333, 0.5, 0.3088], ["H", 0.5, 0.8333, 0.3088], ["H", 0.5, 0.3333, 0.3088], ["H", 0.6667, 0.6667, 0.3088], ["H", 0.8333, 0.0, 0.3088], ["H", 0.6667, 0.1667, 0.3088], ["H", 0.8333, 0.5, 0.3088], ["H", 0.0, 0.8333, 0.3088], ["H", 0.0, 0.3333, 0.3088], ["Si", 0.999, 0.5012, 0.999], ["Si", 0.1675, 0.837, 0.9982], ["Si", 0.0002, 0.0028, 0.9989], ["Si", 0.1739, 0.3425, 0.9994], ["Si", 0.336, 0.673, 0.9987], ["Si", 0.3329, 0.1708, 0.9985], ["Si", 0.5027, 0.5012, 0.0034], ["Si", 0.6654, 0.8285, 0.9993], ["Si", 0.5034, 0.0029, 0.998], ["Si", 0.6674, 0.3413, 0.9998], ["Si", 0.834, 0.6671, 0.0019], ["Si", 0.8378, 0.1701, 0.9977], ["C", 0.1668, 0.6689, 0.0117], ["C", 0.335, 0.0028, 0.0114], ["C", 0.1669, 0.1702, 0.0121], ["C", 0.3383, 0.5072, 0.0131], ["C", 0.5022, 0.8368, 0.0122], ["C", 0.4985, 0.3324, 0.0139], ["C", 0.6691, 0.6674, 0.0143], ["C", 0.8321, 0.0009, 0.0117], ["C", 0.6702, 0.1722, 0.0109], ["C", 0.8356, 0.5022, 0.0137], ["C", 0.0005, 0.8354, 0.0122], ["C", 0.0024, 0.3358, 0.0119], ["Si", 0.1668, 0.6672, 0.0489], ["Si", 0.3336, 0.0003, 0.0487], ["Si", 0.1666, 0.1672, 0.0491], ["Si", 0.3338, 0.5014, 0.0498], ["Si", 0.5002, 0.8341, 0.0491], ["Si", 0.4997, 0.3322, 0.0502], ["Si", 0.6673, 0.6674, 0.0505], ["Si", 0.8331, 0.0006, 0.0489], ["Si", 0.6674, 0.1679, 0.0488], ["Si", 0.8335, 0.4997, 0.0501], ["Si", 0.0004, 0.8339, 0.0493], ["Si", 0.0001, 0.3333, 0.049], ["C", 0.1667, 0.5, 0.0621], ["C", 0.3333, 0.8333, 0.0621], ["C", 0.1667, 1.0, 0.0621], ["C", 0.3333, 0.3333, 0.0621], ["C", 0.5, 0.6667, 0.0621], ["C", 0.5, 0.1667, 0.0621], ["C", 0.6667, 0.5, 0.0621], ["C", 0.8333, 0.8333, 0.0621], ["C", 0.6667, 1.0, 0.0621], ["C", 0.8333, 0.3333, 0.0621], ["C", 0.0, 0.6667, 0.0621], ["C", 0.0, 0.1667, 0.0621], ["Si", 0.1667, 0.5, 0.0995], ["Si", 0.3333, 0.8333, 0.0995], ["Si", 0.1667, 1.0, 0.0995], ["Si", 0.3333, 0.3333, 0.0995], ["Si", 0.5, 0.6667, 0.0995], ["Si", 0.5, 0.1667, 0.0995], ["Si", 0.6667, 0.5, 0.0995], ["Si", 0.8333, 0.8333, 0.0995], ["Si", 0.6667, 1.0, 0.0995], ["Si", 0.8333, 0.3333, 0.0995], ["Si", 0.0, 0.6667, 0.0995], ["Si", 0.0, 0.1667, 0.0995], ["C", 0.1667, 0.6667, 0.1119], ["C", 0.3333, 0.0, 0.1119], ["C", 0.1667, 0.1667, 0.1119], ["C", 0.3333, 0.5, 0.1119], ["C", 0.5, 0.8333, 0.1119], ["C", 0.5, 0.3333, 0.1119], ["C", 0.6667, 0.6667, 0.1119], ["C", 0.8333, 0.0, 0.1119], ["C", 0.6667, 0.1667, 0.1119], ["C", 0.8333, 0.5, 0.1119], ["C", 0.0, 0.8333, 0.1119], ["C", 0.0, 0.3333, 0.1119], ["Si", 0.1667, 0.6667, 0.1492], ["Si", 0.3333, 0.0, 0.1492], ["Si", 0.1667, 0.1667, 0.1492], ["Si", 0.3333, 0.5, 0.1492], ["Si", 0.5, 0.8333, 0.1492], ["Si", 0.5, 0.3333, 0.1492], ["Si", 0.6667, 0.6667, 0.1492], ["Si", 0.8333, 0.0, 0.1492], ["Si", 0.6667, 0.1667, 0.1492], ["Si", 0.8333, 0.5, 0.1492], ["Si", 0.0, 0.8333, 0.1492], ["Si", 0.0, 0.3333, 0.1492], ["C", 1.0, 0.5, 0.1616], ["C", 0.1667, 0.8333, 0.1616], ["C", 0.0, 0.0, 0.1616], ["C", 0.1667, 0.3333, 0.1616], ["C", 0.3333, 0.6667, 0.1616], ["C", 0.3333, 0.1667, 0.1616], ["C", 0.5, 0.5, 0.1616], ["C", 0.6667, 0.8333, 0.1616], ["C", 0.5, 1.0, 0.1616], ["C", 0.6667, 0.3333, 0.1616], ["C", 0.8333, 0.6667, 0.1616], ["C", 0.8333, 0.1667, 0.1616], ["Si", 1.0, 0.5, 0.199], ["Si", 0.1667, 0.8333, 0.199], ["Si", 0.0, 0.0, 0.199], ["Si", 0.1667, 0.3333, 0.199], ["Si", 0.3333, 0.6667, 0.199], ["Si", 0.3333, 0.1667, 0.199], ["Si", 0.5, 0.5, 0.199], ["Si", 0.6667, 0.8333, 0.199], ["Si", 0.5, 1.0, 0.199], ["Si", 0.6667, 0.3333, 0.199], ["Si", 0.8333, 0.6667, 0.199], ["Si", 0.8333, 0.1667, 0.199], ["C", 0.1667, 0.6667, 0.2114], ["C", 0.3333, 0.0, 0.2114], ["C", 0.1667, 0.1667, 0.2114], ["C", 0.3333, 0.5, 0.2114], ["C", 0.5, 0.8333, 0.2114], ["C", 0.5, 0.3333, 0.2114], ["C", 0.6667, 0.6667, 0.2114], ["C", 0.8333, 0.0, 0.2114], ["C", 0.6667, 0.1667, 0.2114], ["C", 0.8333, 0.5, 0.2114], ["C", 0.0, 0.8333, 0.2114], ["C", 0.0, 0.3333, 0.2114], ["H", 0.1667, 0.6667, 0.2326], ["H", 0.3333, 0.0, 0.2326], ["H", 0.1667, 0.1667, 0.2326], ["H", 0.3333, 0.5, 0.2326], ["H", 0.5, 0.8333, 0.2326], ["H", 0.5, 0.3333, 0.2326], ["H", 0.6667, 0.6667, 0.2326], ["H", 0.8333, 0.0, 0.2326], ["H", 0.6667, 0.1667, 0.2326], ["H", 0.8333, 0.5, 0.2326], ["H", 0.0, 0.8333, 0.2326], ["H", 0.0, 0.3333, 0.2326], ["O", 0.3045, 0.6525, 0.5752], ["Sr", 0.9471, 0.8444, 0.8213], ["O", 0.7113, 0.8576, 0.5751], ["Sr", 0.1121, 0.4453, 0.6037], ["O", 0.6226, 0.9166, 0.6999], ["Sr", 0.6907, 0.2025, 0.6078], ["O", 0.2877, 0.6199, 0.9001], ["O", 0.5162, 0.9611, 0.6338], ["O", 0.6575, 0.4588, 0.9298], ["O", 0.6554, 0.1256, 0.9078], ["O", 0.2921, 0.4542, 0.6311], ["O", 0.3425, 0.3795, 0.6951], ["Sr", 0.4744, 0.2627, 0.6738], ["O", 0.9824, 0.9979, 0.6766], ["O", 0.3077, 0.1323, 0.574], ["O", 0.1595, 0.8568, 0.9092], ["Sr", 0.8145, 0.3378, 0.9334], ["Sr", 0.3252, 0.9687, 0.6073], ["O", 0.4269, 0.1224, 0.8873], ["O", 0.6918, 0.5918, 0.7307], ["O", 0.3365, 0.6763, 0.967], ["Sr", 0.4327, 0.4035, 0.7417], ["O", 0.8764, 0.6266, 0.6924], ["O", 0.3098, 0.0462, 0.7044], ["O", 0.1648, 0.3127, 0.7527], ["Sr", 0.3942, 0.5353, 0.9392], ["O", 0.8433, 0.1734, 0.9655], ["O", 0.326, 0.2654, 0.8436], ["Sr", 0.3047, 0.8374, 0.8716], ["O", 0.6926, 0.317, 0.87], ["O", 0.8837, 0.2695, 0.8125], ["O", 0.0082, 0.6748, 0.6171], ["O", 0.5054, 0.9981, 0.5757], ["Sr", 0.9338, 0.4797, 0.6633], ["Sr", 0.1233, 0.1177, 0.7181], ["Sr", 0.3756, 0.8623, 0.6962], ["O", 0.3398, 0.1869, 0.9672], ["O", 0.1975, 0.3699, 0.9683], ["Sr", 0.7763, 0.7949, 0.695], ["O", 0.2703, 0.1141, 0.6389], ["Si", 0.7898, 0.5229, 0.7177], ["Sr", 0.3303, 0.1024, 0.8091], ["O", 0.8633, 0.6809, 0.5739], ["O", 0.6565, 0.7979, 0.9683], ["O", 0.42, 0.9451, 0.7942], ["Sr", 0.6051, 0.8517, 0.7499], ["Sr", 0.4494, 0.0637, 0.7505], ["O", 0.1181, 0.4322, 0.8613], ["Sr", 0.0658, 0.1965, 0.9372], ["Sr", 0.8603, 0.1232, 0.8736], ["Sr", 0.9092, 0.4556, 0.84], ["O", 0.8449, 0.1858, 0.5737], ["O", 0.8092, 0.6376, 0.9693], ["Sr", 0.1407, 0.2994, 0.8251], ["Sr", 0.1871, 0.7565, 0.7817], ["O", 0.9081, 0.5376, 0.7406], ["O", 0.7524, 0.8667, 0.7911], ["Si", 0.0047, 0.6751, 0.5856], ["O", 0.6756, 0.3775, 0.6404], ["O", 0.9082, 0.601, 0.8046], ["O", 0.1613, 0.8404, 0.9665], ["O", 0.1597, 0.3022, 0.5745], ["Sr", 0.6554, 0.0185, 0.8106], ["O", 0.997, 0.9995, 0.9674], ["O", 0.2609, 0.3604, 0.9005], ["O", 0.5152, 0.5251, 0.5766], ["O", 0.6827, 0.3512, 0.7104], ["Sr", 0.728, 0.9867, 0.6544], ["O", 0.9839, 0.3204, 0.6911], ["Sr", 0.7657, 0.3705, 0.7768], ["Sr", 0.404, 0.5946, 0.6668], ["O", 0.8794, 0.9533, 0.7354], ["Sr", 0.1165, 0.249, 0.6602], ["Si", 0.1764, 0.4503, 0.8916], ["O", 0.9953, 0.5292, 0.5728], ["Sr", 0.6849, 0.9661, 0.9378], ["O", 0.6483, 0.7341, 0.6438], ["Si", 0.5894, 0.15, 0.88], ["Sr", 0.9473, 0.8255, 0.9341], ["Sr", 0.1545, 0.6596, 0.9371], ["Sr", 0.3648, 0.3177, 0.6044], ["O", 0.9214, 0.2042, 0.6281], ["O", 0.8978, 0.9972, 0.9093], ["O", 0.5262, 0.4951, 0.9712], ["Sr", 0.362, 0.0395, 0.9364], ["O", 0.1682, 0.8893, 0.8436], ["Sr", 0.7078, 0.578, 0.6152], ["O", 0.6653, 0.3518, 0.5757], ["Sr", 0.8754, 0.7629, 0.7625], ["Sr", 0.776, 0.1708, 0.7136], ["Si", 0.664, 0.4774, 0.9611], ["Sr", 0.5082, 0.7659, 0.6039], ["O", 0.5843, 0.0287, 0.8596], ["O", 0.335, 0.7588, 0.7413], ["Sr", 0.9406, 0.1169, 0.7726], ["O", 0.0315, 0.3861, 0.9108], ["O", 0.516, 0.0077, 0.9663], ["Sr", 0.1239, 0.9018, 0.6651], ["O", 0.1109, 0.9406, 0.7821], ["O", 0.9899, 0.0684, 0.8437], ["O", 0.9778, 0.4961, 0.9676], ["O", 0.7071, 0.1163, 0.7595], ["Sr", 0.9458, 0.0632, 0.5938], ["Sr", 0.1587, 0.0531, 0.8736], ["Sr", 0.1433, 0.5047, 0.7217], ["O", 0.4978, 0.2745, 0.773], ["O", 0.2009, 0.6462, 0.6773], ["O", 0.1457, 0.8172, 0.5729], ["Sr", 0.4859, 0.3722, 0.8764]]}, "structure_after_r2scan": {"lattice_angstrom": [[9.228, 5.328, 0.0], [-9.228, 5.328, 0.0], [0.0, 0.0, 50.616]], "sites_fractional": [["Si", 0.9986, 0.5029, 0.5396], ["Si", 0.1693, 0.8334, 0.5397], ["Si", 0.0014, 0.0014, 0.5327], ["Si", 0.1657, 0.3293, 0.5427], ["Si", 0.3287, 0.6626, 0.5434], ["Si", 0.3319, 0.1598, 0.5424], ["Si", 0.5008, 0.5023, 0.5446], ["Si", 0.6741, 0.8364, 0.5437], ["Si", 0.5033, 0.9992, 0.5432], ["Si", 0.6652, 0.3358, 0.5436], ["Si", 0.8318, 0.6655, 0.5405], ["Si", 0.8339, 0.1743, 0.5421], ["C", 0.1668, 0.6671, 0.5281], ["C", 0.3353, 0.9973, 0.5289], ["C", 0.1691, 0.1667, 0.5281], ["C", 0.3323, 0.4976, 0.5303], ["C", 0.5019, 0.8303, 0.5308], ["C", 0.4967, 0.3326, 0.5304], ["C", 0.6675, 0.6675, 0.53], ["C", 0.8348, 0.0043, 0.529], ["C", 0.6658, 0.1682, 0.5295], ["C", 0.8313, 0.5003, 0.5284], ["C", 0.0001, 0.8327, 0.5282], ["C", 0.0023, 0.3369, 0.5293], ["Si", 0.1679, 0.6669, 0.4914], ["Si", 0.3349, 0.9997, 0.4919], ["Si", 0.1684, 0.1681, 0.4908], ["Si", 0.3334, 0.4998, 0.4928], ["Si", 0.5002, 0.8321, 0.493], ["Si", 0.4996, 0.3333, 0.4929], ["Si", 0.6656, 0.6658, 0.4924], ["Si", 0.8324, 0.0008, 0.4911], ["Si", 0.6663, 0.1675, 0.4924], ["Si", 0.8318, 0.4991, 0.4916], ["Si", 0.9999, 0.8324, 0.4904], ["Si", 0.0007, 0.3347, 0.492], ["C", 0.1667, 0.5, 0.4793], ["C", 0.3333, 0.8333, 0.4793], ["C", 0.1667, 1.0, 0.4793], ["C", 0.3333, 0.3333, 0.4793], ["C", 0.5, 0.6667, 0.4793], ["C", 0.5, 0.1667, 0.4793], ["C", 0.6667, 0.5, 0.4793], ["C", 0.8333, 0.8333, 0.4793], ["C", 0.6667, 1.0, 0.4793], ["C", 0.8333, 0.3333, 0.4793], ["C", 0.0, 0.6667, 0.4793], ["C", 0.0, 0.1667, 0.4793], ["Si", 0.1667, 0.5, 0.4419], ["Si", 0.3333, 0.8333, 0.4419], ["Si", 0.1667, 1.0, 0.4419], ["Si", 0.3333, 0.3333, 0.4419], ["Si", 0.5, 0.6667, 0.4419], ["Si", 0.5, 0.1667, 0.4419], ["Si", 0.6667, 0.5, 0.4419], ["Si", 0.8333, 0.8333, 0.4419], ["Si", 0.6667, 1.0, 0.4419], ["Si", 0.8333, 0.3333, 0.4419], ["Si", 0.0, 0.6667, 0.4419], ["Si", 0.0, 0.1667, 0.4419], ["C", 0.1667, 0.6667, 0.4295], ["C", 0.3333, 0.0, 0.4295], ["C", 0.1667, 0.1667, 0.4295], ["C", 0.3333, 0.5, 0.4295], ["C", 0.5, 0.8333, 0.4295], ["C", 0.5, 0.3333, 0.4295], ["C", 0.6667, 0.6667, 0.4295], ["C", 0.8333, 0.0, 0.4295], ["C", 0.6667, 0.1667, 0.4295], ["C", 0.8333, 0.5, 0.4295], ["C", 0.0, 0.8333, 0.4295], ["C", 0.0, 0.3333, 0.4295], ["Si", 0.1667, 0.6667, 0.3922], ["Si", 0.3333, 0.0, 0.3922], ["Si", 0.1667, 0.1667, 0.3922], ["Si", 0.3333, 0.5, 0.3922], ["Si", 0.5, 0.8333, 0.3922], ["Si", 0.5, 0.3333, 0.3922], ["Si", 0.6667, 0.6667, 0.3922], ["Si", 0.8333, 0.0, 0.3922], ["Si", 0.6667, 0.1667, 0.3922], ["Si", 0.8333, 0.5, 0.3922], ["Si", 0.0, 0.8333, 0.3922], ["Si", 0.0, 0.3333, 0.3922], ["C", 1.0, 0.5, 0.3799], ["C", 0.1667, 0.8333, 0.3799], ["C", 0.0, 0.0, 0.3799], ["C", 0.1667, 0.3333, 0.3799], ["C", 0.3333, 0.6667, 0.3799], ["C", 0.3333, 0.1667, 0.3799], ["C", 0.5, 0.5, 0.3799], ["C", 0.6667, 0.8333, 0.3799], ["C", 0.5, 1.0, 0.3799], ["C", 0.6667, 0.3333, 0.3799], ["C", 0.8333, 0.6667, 0.3799], ["C", 0.8333, 0.1667, 0.3799], ["Si", 1.0, 0.5, 0.3424], ["Si", 0.1667, 0.8333, 0.3424], ["Si", 0.0, 0.0, 0.3424], ["Si", 0.1667, 0.3333, 0.3424], ["Si", 0.3333, 0.6667, 0.3424], ["Si", 0.3333, 0.1667, 0.3424], ["Si", 0.5, 0.5, 0.3424], ["Si", 0.6667, 0.8333, 0.3424], ["Si", 0.5, 1.0, 0.3424], ["Si", 0.6667, 0.3333, 0.3424], ["Si", 0.8333, 0.6667, 0.3424], ["Si", 0.8333, 0.1667, 0.3424], ["C", 0.1667, 0.6667, 0.33], ["C", 0.3333, 0.0, 0.33], ["C", 0.1667, 0.1667, 0.33], ["C", 0.3333, 0.5, 0.33], ["C", 0.5, 0.8333, 0.33], ["C", 0.5, 0.3333, 0.33], ["C", 0.6667, 0.6667, 0.33], ["C", 0.8333, 0.0, 0.33], ["C", 0.6667, 0.1667, 0.33], ["C", 0.8333, 0.5, 0.33], ["C", 0.0, 0.8333, 0.33], ["C", 0.0, 0.3333, 0.33], ["H", 0.1667, 0.6667, 0.3088], ["H", 0.3333, 0.0, 0.3088], ["H", 0.1667, 0.1667, 0.3088], ["H", 0.3333, 0.5, 0.3088], ["H", 0.5, 0.8333, 0.3088], ["H", 0.5, 0.3333, 0.3088], ["H", 0.6667, 0.6667, 0.3088], ["H", 0.8333, 0.0, 0.3088], ["H", 0.6667, 0.1667, 0.3088], ["H", 0.8333, 0.5, 0.3088], ["H", 0.0, 0.8333, 0.3088], ["H", 0.0, 0.3333, 0.3088], ["Si", 0.996, 0.4978, 0.9986], ["Si", 0.1665, 0.835, 0.9979], ["Si", 0.0019, 0.0021, 0.9985], ["Si", 0.1715, 0.3398, 0.9987], ["Si", 0.3365, 0.6711, 0.9975], ["Si", 0.3352, 0.1722, 0.998], ["Si", 0.5019, 0.5009, 0.003], ["Si", 0.6691, 0.8286, 0.999], ["Si", 0.5018, 0.0028, 0.9975], ["Si", 0.6664, 0.3402, 1.0], ["Si", 0.8329, 0.665, 0.0021], ["Si", 0.8348, 0.1662, 0.9973], ["C", 0.1655, 0.6655, 0.011], ["C", 0.3324, 0.0005, 0.0113], ["C", 0.1661, 0.1681, 0.0119], ["C", 0.3351, 0.5039, 0.0123], ["C", 0.501, 0.8349, 0.0114], ["C", 0.4973, 0.3317, 0.0138], ["C", 0.6673, 0.6656, 0.0143], ["C", 0.8323, 0.9992, 0.0117], ["C", 0.6675, 0.1692, 0.0108], ["C", 0.8342, 0.4999, 0.0138], ["C", 0.9993, 0.8334, 0.012], ["C", 0.9993, 0.3314, 0.0115], ["Si", 0.167, 0.667, 0.0487], ["Si", 0.3338, 0.0006, 0.0488], ["Si", 0.1672, 0.1675, 0.0491], ["Si", 0.3337, 0.5013, 0.0495], ["Si", 0.5006, 0.8341, 0.0488], ["Si", 0.4999, 0.3326, 0.0502], ["Si", 0.6673, 0.6673, 0.0505], ["Si", 0.8338, 0.0007, 0.0489], ["Si", 0.6675, 0.1678, 0.0487], ["Si", 0.8339, 0.4999, 0.0502], ["Si", 0.0005, 0.8339, 0.0494], ["Si", 0.0001, 0.3331, 0.0489], ["C", 0.1667, 0.5, 0.0621], ["C", 0.3333, 0.8333, 0.0621], ["C", 0.1667, 1.0, 0.0621], ["C", 0.3333, 0.3333, 0.0621], ["C", 0.5, 0.6667, 0.0621], ["C", 0.5, 0.1667, 0.0621], ["C", 0.6667, 0.5, 0.0621], ["C", 0.8333, 0.8333, 0.0621], ["C", 0.6667, 1.0, 0.0621], ["C", 0.8333, 0.3333, 0.0621], ["C", 0.0, 0.6667, 0.0621], ["C", 0.0, 0.1667, 0.0621], ["Si", 0.1667, 0.5, 0.0995], ["Si", 0.3333, 0.8333, 0.0995], ["Si", 0.1667, 1.0, 0.0995], ["Si", 0.3333, 0.3333, 0.0995], ["Si", 0.5, 0.6667, 0.0995], ["Si", 0.5, 0.1667, 0.0995], ["Si", 0.6667, 0.5, 0.0995], ["Si", 0.8333, 0.8333, 0.0995], ["Si", 0.6667, 1.0, 0.0995], ["Si", 0.8333, 0.3333, 0.0995], ["Si", 0.0, 0.6667, 0.0995], ["Si", 0.0, 0.1667, 0.0995], ["C", 0.1667, 0.6667, 0.1119], ["C", 0.3333, 0.0, 0.1119], ["C", 0.1667, 0.1667, 0.1119], ["C", 0.3333, 0.5, 0.1119], ["C", 0.5, 0.8333, 0.1119], ["C", 0.5, 0.3333, 0.1119], ["C", 0.6667, 0.6667, 0.1119], ["C", 0.8333, 0.0, 0.1119], ["C", 0.6667, 0.1667, 0.1119], ["C", 0.8333, 0.5, 0.1119], ["C", 0.0, 0.8333, 0.1119], ["C", 0.0, 0.3333, 0.1119], ["Si", 0.1667, 0.6667, 0.1492], ["Si", 0.3333, 0.0, 0.1492], ["Si", 0.1667, 0.1667, 0.1492], ["Si", 0.3333, 0.5, 0.1492], ["Si", 0.5, 0.8333, 0.1492], ["Si", 0.5, 0.3333, 0.1492], ["Si", 0.6667, 0.6667, 0.1492], ["Si", 0.8333, 0.0, 0.1492], ["Si", 0.6667, 0.1667, 0.1492], ["Si", 0.8333, 0.5, 0.1492], ["Si", 0.0, 0.8333, 0.1492], ["Si", 0.0, 0.3333, 0.1492], ["C", 1.0, 0.5, 0.1616], ["C", 0.1667, 0.8333, 0.1616], ["C", 0.0, 0.0, 0.1616], ["C", 0.1667, 0.3333, 0.1616], ["C", 0.3333, 0.6667, 0.1616], ["C", 0.3333, 0.1667, 0.1616], ["C", 0.5, 0.5, 0.1616], ["C", 0.6667, 0.8333, 0.1616], ["C", 0.5, 1.0, 0.1616], ["C", 0.6667, 0.3333, 0.1616], ["C", 0.8333, 0.6667, 0.1616], ["C", 0.8333, 0.1667, 0.1616], ["Si", 1.0, 0.5, 0.199], ["Si", 0.1667, 0.8333, 0.199], ["Si", 0.0, 0.0, 0.199], ["Si", 0.1667, 0.3333, 0.199], ["Si", 0.3333, 0.6667, 0.199], ["Si", 0.3333, 0.1667, 0.199], ["Si", 0.5, 0.5, 0.199], ["Si", 0.6667, 0.8333, 0.199], ["Si", 0.5, 1.0, 0.199], ["Si", 0.6667, 0.3333, 0.199], ["Si", 0.8333, 0.6667, 0.199], ["Si", 0.8333, 0.1667, 0.199], ["C", 0.1667, 0.6667, 0.2114], ["C", 0.3333, 0.0, 0.2114], ["C", 0.1667, 0.1667, 0.2114], ["C", 0.3333, 0.5, 0.2114], ["C", 0.5, 0.8333, 0.2114], ["C", 0.5, 0.3333, 0.2114], ["C", 0.6667, 0.6667, 0.2114], ["C", 0.8333, 0.0, 0.2114], ["C", 0.6667, 0.1667, 0.2114], ["C", 0.8333, 0.5, 0.2114], ["C", 0.0, 0.8333, 0.2114], ["C", 0.0, 0.3333, 0.2114], ["H", 0.1667, 0.6667, 0.2326], ["H", 0.3333, 0.0, 0.2326], ["H", 0.1667, 0.1667, 0.2326], ["H", 0.3333, 0.5, 0.2326], ["H", 0.5, 0.8333, 0.2326], ["H", 0.5, 0.3333, 0.2326], ["H", 0.6667, 0.6667, 0.2326], ["H", 0.8333, 0.0, 0.2326], ["H", 0.6667, 0.1667, 0.2326], ["H", 0.8333, 0.5, 0.2326], ["H", 0.0, 0.8333, 0.2326], ["H", 0.0, 0.3333, 0.2326], ["O", 0.3026, 0.6488, 0.5749], ["Sr", 0.8901, 0.7884, 0.8212], ["O", 0.7107, 0.8557, 0.575], ["Sr", 0.1079, 0.4409, 0.6042], ["O", 0.5872, 0.8606, 0.6999], ["Sr", 0.6781, 0.1875, 0.6071], ["O", 0.2636, 0.5967, 0.8993], ["O", 0.5103, 0.9476, 0.6322], ["O", 0.6593, 0.4585, 0.9297], ["O", 0.6262, 0.1129, 0.9075], ["O", 0.2711, 0.4261, 0.6319], ["O", 0.3123, 0.3153, 0.6941], ["Sr", 0.4342, 0.1965, 0.6717], ["O", 0.9403, 0.9495, 0.6727], ["O", 0.3049, 0.1293, 0.5734], ["O", 0.131, 0.8324, 0.9082], ["Sr", 0.7939, 0.3206, 0.9338], ["Sr", 0.3226, 0.9641, 0.6063], ["O", 0.3891, 0.0863, 0.8848], ["O", 0.6556, 0.5223, 0.7283], ["O", 0.3389, 0.6703, 0.9655], ["Sr", 0.4006, 0.33, 0.7407], ["O", 0.8473, 0.5653, 0.6909], ["O", 0.2511, 0.974, 0.6978], ["O", 0.1388, 0.2478, 0.7533], ["Sr", 0.3758, 0.5088, 0.9379], ["O", 0.8311, 0.1602, 0.965], ["O", 0.2714, 0.2122, 0.8415], ["Sr", 0.2793, 0.8071, 0.8713], ["O", 0.6478, 0.285, 0.8667], ["O", 0.844, 0.2292, 0.8153], ["O", 0.0026, 0.6683, 0.6167], ["O", 0.5029, 0.9964, 0.5748], ["Sr", 0.9339, 0.4144, 0.6683], ["Sr", 0.082, 0.0664, 0.7141], ["Sr", 0.3297, 0.7962, 0.6989], ["O", 0.3452, 0.1882, 0.9666], ["O", 0.1852, 0.3567, 0.9671], ["Sr", 0.7494, 0.7378, 0.6935], ["O", 0.2214, 0.0776, 0.6356], ["Si", 0.7521, 0.4538, 0.7148], ["Sr", 0.2966, 0.0686, 0.8081], ["O", 0.8612, 0.6778, 0.5734], ["O", 0.6711, 0.8032, 0.968], ["O", 0.3887, 0.9022, 0.8003], ["Sr", 0.5817, 0.7832, 0.7495], ["Sr", 0.4108, 0.9758, 0.7559], ["O", 0.1022, 0.416, 0.859], ["Sr", 0.0396, 0.1822, 0.9364], ["Sr", 0.827, 0.094, 0.8739], ["Sr", 0.8747, 0.424, 0.842], ["O", 0.8426, 0.1813, 0.5735], ["O", 0.8057, 0.6315, 0.9697], ["Sr", 0.0882, 0.2536, 0.8242], ["Sr", 0.1439, 0.7143, 0.7963], ["O", 0.86, 0.449, 0.7379], ["O", 0.7198, 0.8009, 0.7899], ["Si", 0.0016, 0.6712, 0.5852], ["O", 0.5839, 0.3257, 0.6329], ["O", 0.8717, 0.5517, 0.8028], ["O", 0.1578, 0.8336, 0.9661], ["O", 0.1525, 0.2969, 0.5742], ["Sr", 0.6331, 0.9704, 0.8121], ["O", 0.0033, 0.9988, 0.9669], ["O", 0.2328, 0.3364, 0.8988], ["O", 0.5099, 0.518, 0.5764], ["O", 0.6497, 0.2882, 0.7036], ["Sr", 0.7089, 0.9551, 0.6566], ["O", 0.9572, 0.2442, 0.6962], ["Sr", 0.7326, 0.3076, 0.7788], ["Sr", 0.3921, 0.5445, 0.669], ["O", 0.8503, 0.8817, 0.7341], ["Sr", 0.1014, 0.2119, 0.6595], ["Si", 0.1509, 0.4287, 0.89], ["O", 0.9945, 0.5266, 0.5724], ["Sr", 0.6553, 0.9492, 0.9378], ["O", 0.6282, 0.7033, 0.6433], ["Si", 0.5561, 0.1218, 0.8791], ["Sr", 0.9248, 0.8126, 0.935], ["Sr", 0.1425, 0.6473, 0.9372], ["Sr", 0.3643, 0.3052, 0.6062], ["O", 0.9077, 0.2074, 0.6304], ["O", 0.8709, 0.9762, 0.9093], ["O", 0.5238, 0.4954, 0.9706], ["Sr", 0.3402, 0.0256, 0.9359], ["O", 0.1185, 0.8193, 0.8412], ["Sr", 0.6976, 0.558, 0.6137], ["O", 0.6713, 0.3516, 0.5749], ["Sr", 0.853, 0.6884, 0.7607], ["Sr", 0.7343, 0.1163, 0.7165], ["Si", 0.6601, 0.4738, 0.9611], ["Sr", 0.5043, 0.7495, 0.6041], ["O", 0.5581, 0.9962, 0.8607], ["O", 0.3141, 0.7069, 0.7436], ["Sr", 0.9197, 0.0347, 0.7719], ["O", 0.0005, 0.3621, 0.9076], ["O", 0.5053, 0.0066, 0.9657], ["Sr", 0.084, 0.8566, 0.6599], ["O", 0.0672, 0.8888, 0.7834], ["O", 0.9348, 0.0145, 0.8423], ["O", 0.9691, 0.4838, 0.9671], ["O", 0.6703, 0.0436, 0.7617], ["Sr", 0.9434, 0.0649, 0.5956], ["Sr", 0.1118, 0.9982, 0.8716], ["Sr", 0.1164, 0.4398, 0.727], ["O", 0.4693, 0.2082, 0.7718], ["O", 0.1794, 0.5655, 0.6816], ["O", 0.1422, 0.8135, 0.5725], ["Sr", 0.4373, 0.3318, 0.8727]]}, "definitions": "The barrier for holes is the channel's valence edge less the insulator's, and that for electrons is the insulator's conduction edge less the channel's. By our own rule, the glass's valence edge passes over one filled level for every 20 anions, which in oxides usually puts it 0.2 to 0.7 eV under the highest, and with nitrogen can put it further. Its conduction edge passes over up to as many empty levels that are spread over fewer than ten atoms.", "notes_on_the_results": {"known_limit": "Against 12 measured cases on GaN and SiC, ten of this method's conduction edges were within about 0.8 eV, as often high as low. MgO's was about 3 eV too low, and that of an oxide of Al and Ti 1.5 eV too high. So a change in the barrier for electrons between insulators was no better than predicting none. "}, "run_times": ["r²SCAN and HSE06 on the channel's crystal (8 atoms): 8 s on 16 vCPUs (Intel Xeon).", "melt, quench and vibrations of the glass with PET-MAD, 6 runs (103 atoms): 1,619 to 1,664 s each on 4 vCPUs (AMD EPYC).", "r²SCAN relaxation of the glass in the DFT code, 6 runs (103 atoms): 164 to 720 s each on 16 vCPUs (AMD EPYC, Intel Xeon).", "levels of the glass in the DFT code, once with HSE06 and twice with dielectric-dependent PBE0, 6 runs (103 atoms): 266 to 634 s each on 16 vCPUs (AMD EPYC, Intel Xeon).", "melt and quench of the insulator on the channel with PET-MAD, 10 runs (277 atoms): 716 to 1,211 s each on 16 vCPUs (AMD EPYC).", "r²SCAN relaxation of the stack in the DFT code, 10 runs (373 atoms): 279 to 687 s each on 16 vCPUs (AMD EPYC, Intel Xeon)."]}